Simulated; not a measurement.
{"molecule": "AsF2Cl", "what": "The cross section and rate for the ionisation of chlorodifluoroarsine by electrons, with its polarisability, in the gas", "formula": "AsClF2", "about": "Each species is calculated as one molecule in vacuum, in its lowest form found. Molecules are chosen to fill series, and some have never been made.", "series": ["The ions of MF2Cl, in the gas", "The ions of AsClX2, in the gas", "The ions of AsF2X, in the gas", "The ions of AsFₙCl, in the gas", "The ions of AsF₃₋ₙClₙ, in the gas"], "method": {"structure": "The lowest form found of the neutral, a singlet, from starts that the learned potential OrbMol-v2 proposed. It was relaxed in ωB97X-D3(BJ), in PySCF.", "cross_section": "The binary-encounter-Bethe (BEB) model of Kim and Rudd (Phys. Rev. A 50, 3954), a formula with no fitted constant, on the binding and kinetic energies of Hartree–Fock orbitals from PySCF 2.15.1. Those are in def2-TZVP. The level with the largest share (94%) of the orbital that ωB97X-D3(BJ)'s ion lacks is moved to ωB97M-V's vertical ionisation energy, as is any that lies above that, and the others keep Hartree–Fock's energies, which are often too deep. The rates depend strongly on those levels, so they're rougher than the peak. It's the total over all the ions that a collision gives, but leaves out excitation followed by autoionisation. Orbitals of like energies are listed together. Atoms beyond Ne have that basis uncontracted, and SBKJC core potentials, after Huo and Kim (Chem. Phys. Lett. 319, 576). Ionisation from those cores is left out.", "on_G₀W₀'s_levels": "The same sum, on ωB97X-D3(BJ)'s orbitals in that basis, with their binding energies from PySCF's G₀W₀ (density-fitted, by analytic continuation), and with no level moved. Each estimates a band of the photoelectron spectrum, without spin–orbit coupling, though beyond about 20 eV a real band often breaks up into satellites. Levels that DFT puts deeper than 40 eV only keep DFT's energies, and are marked so. A level's make-up is Löwdin's, in the free atoms' orbitals.", "dipole_and_polarisability": "ωB97M-V without its VV10 term, in PySCF, with all electrons in x2c-TZVPPall and diffuse functions. The polarisability is the electronic part alone, from the dipole in small static fields."}, "checks_against_measurements": ["On 13 measured peak cross sections of main-group molecules (etchants, CO2 and halides of Si, Ga, Ge and Sn), BEB on Hartree–Fock's levels is off by a mean of 1.54 Å² (20.6%), and it misses the limits that were set beforehand (20% in values, 50% in their differences, and 85% of those with the right sign). Its mean signed error is -9.8%, and its largest is 3.71 Å². Its differences between related molecules are 38% off, and 10 of the 11 that are clearly not zero have the right sign. On those 13, BEB on G₀W₀'s levels is off by 22.7%, and misses the limits too. On 7 more (alcohols, oxides of nitrogen and C2H2), which are too few to judge, the two are off by 12.5% and 20.6%, or 16.1% and 19.5% with a rough value for SiMe4.", "The rates, and the cross sections away from the peak, aren't checked.", "On 240 measured photoelectron bands up to 20 eV, of 50 small closed-shell molecules with no metal (matched in order), G₀W₀ is off by a mean of 0.24 eV (1.6%) and at most 1.0 eV, which passes the limit of 3% that was set beforehand. On 58 measured first bands of closed shells, many with heavy atoms, G₀W₀ is off by a mean of 0.15 eV (1.3%) and at most 0.5 eV, which passes the limit of 3% that was set beforehand. Radicals' aren't checked.", "On 16 measured polarisabilities (of hydrides, halides, three metallocenes and OsO4), ωB97M-V is off by a mean of 0.31 Å³ (3.6%), which passes the limit of 6% that was set beforehand, as do its trends. It had no case like this one, so this counts as unchecked."], "vertical_ionisation_energy_eV": {"ωB97M-V": 11.81, "PBE0-D3(BJ)": 11.69, "r²SCAN-D4": 11.57, "B2GP-PLYP-D3(BJ)": 11.83, "CCSD(T)": 11.86}, "Hartree–Fock_orbitals_[binding_eV,kinetic_eV,electrons]": [[12.3, 30.6, 2, "moved to the ionisation energy"], [13.5, 26.3, 4], [16.5, 48.1, 2], [17.6, 87.7, 2], [18.2, 83.5, 2], [19.1, 71.9, 4], [19.5, 74.2, 2], [23.6, 46.5, 2], [30.6, 15.1, 2], [43.5, 101.8, 4], [715.9, 1013.4, 4]], "BEB_cross_section_Å²": {"12 eV": 0.0169, "15 eV": 0.507, "20 eV": 1.79, "30 eV": 4.24, "50 eV": 6.6, "70 eV": 7.36, "100 eV": 7.48, "200 eV": 6.32, "500 eV": 3.91, "1000 eV": 2.42}, "its_peak": {"eV": 89, "Å²": 7.51}, "BEB_rate_coefficient_for_Maxwellian_electrons_m³_per_s": {"kT = 2 eV": {"value": 6.6e-17, "with_the_methods'_highest_and_lowest_ionisation_energies": [6.5e-17, 7.2e-17]}, "kT = 3 eV": {"value": 7.6e-16, "with_the_methods'_highest_and_lowest_ionisation_energies": [7.5e-16, 8e-16]}, "kT = 5 eV": {"value": 6.4e-15, "with_the_methods'_highest_and_lowest_ionisation_energies": [6.4e-15, 6.6e-15]}, "kT = 10 eV": {"value": 4.1e-14, "with_the_methods'_highest_and_lowest_ionisation_energies": [4.1e-14, 4.2e-14]}}, "on_G₀W₀'s_levels": {"G₀W₀_levels_[binding_eV,kinetic_eV,electrons,make-up]": [[11.9, 36.0, 2, "42% Cl 3p, 20% As 4p"], [12.6, 28.5, 2, "91% Cl 3p"], [12.8, 32.4, 2, "78% Cl 3p"], [15.1, 63.7, 2, "64% F 2p, 24% Cl 3p"], [15.2, 88.8, 2, "98% F 2p"], [15.7, 82.8, 2, "96% F 2p"], [16.7, 66.1, 2, "78% F 2p"], [16.9, 58.6, 2, "64% F 2p"], [17.5, 74.3, 2, "83% F 2p"], [21.3, 42.7, 2, "38% As 4s, 35% F 2p"], [25.8, 15.9, 2, "79% Cl 3s"], [37.3, 101.3, 4, "87% F 2s"], [674.1, 1012.9, 4, "100% F 1s", "DFT's"]], "BEB_cross_section_Å²": {"12 eV": 0.00742, "15 eV": 0.608, "20 eV": 2.27, "30 eV": 5.04, "50 eV": 7.63, "70 eV": 8.43, "100 eV": 8.51, "200 eV": 7.14, "500 eV": 4.39, "1000 eV": 2.71}, "its_peak": {"eV": 87, "Å²": 8.56}, "BEB_rate_coefficient_for_Maxwellian_electrons_m³_per_s": {"kT = 2 eV": 8.2e-17, "kT = 3 eV": 9.4e-16, "kT = 5 eV": 7.8e-15, "kT = 10 eV": 4.9e-14}, "agreement": "Its first level, at 11.90 eV, is 1% above ωB97M-V's vertical ionisation energy. Its peak is 14% above that on Hartree–Fock's levels, and its rate at kT = 3 eV is 24% above theirs."}, "in_ωB97M-V": {"dipole_moment_D": 2.32, "mean_polarisability_Å³": 6.62}, "atoms_in_ωB97X-D3(BJ)_Å": "As 0.000 0.000 0.000; F -0.905 1.072 1.000; F -0.008 1.025 -1.385; Cl 1.950 0.529 0.731", "run_times": ["ωB97X-D3(BJ) relaxations of a neutral species, with its vibrations, and its single points in four functionals and with spin–orbit coupling, and its ions at that structure, its Hartree–Fock orbitals and its dipole in small fields, in PySCF (4 atoms): 191 s on 4 vCPUs (AMD EPYC).", "ωB97X-D3(BJ) single points of a neutral and its cation, with the neutral's Hartree–Fock orbitals and G0W0 levels, in PySCF (4 atoms): 40 s on 4 vCPUs (AMD EPYC)."]}